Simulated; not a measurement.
{"formula": "Cu2NbSe4", "space_group": "P-42m", "property": "relaxed structure and formation energy", "method": {"name": "r²SCAN+rVV10", "program": "dft", "known_error": "On layered crystals in our tests, it missed measured formation enthalpies by 0.08 eV per atom and volumes by 1.9% on average. Its competing phases and elements may have used any of our builds. Put on one zero, their energies agreed within 0.13 meV per atom in nine of ten, but about one magnetic run in fifty ended in another state."}, "notes": ["A learned potential took the relaxation's first steps, and DFT finished it. No distortion of lower symmetry was looked for, except any that an order of spins or orbitals brings, so the crystal may be unstable against one.", "The hull is built from a list of measured and predicted phases of these elements, in the same method. Most of those were relaxed by a learned potential and then loosely by DFT, which in a few left the potential's cell as it was.", "In our tests the cohesive energies of 22 transition metals missed by 0.4 eV per atom on average, and a compound carries its elements' errors in proportion.", "The states at the Fermi level are averaged over about 0.1 eV.", "The formation energy is relative to fcc Cu, bcc Nb and trigonal Se.", "Our list of phases has no other structure of this formula, so none was compared."], "caution": "Some of these results are doubtful; see the notes after them.", "values": {"formation_energy_eV_per_atom": -0.495, "energy_above_hull_meV_per_atom": 99, "cohesive_energy_eV_per_atom": 4.19, "band_gap_eV": 0.0, "states_at_fermi_level_per_eV_per_atom": 0.59, "unenhanced_sommerfeld_coefficient_mJ_per_K2_per_mol_of_atoms": 1.4, "density_g_per_cm3": 5.32, "volume_Å3_per_atom": 23.89, "magnetic_order": "ferromagnetic", "kind_of_order_is_decided_in_this_method": false, "net_moment_μB_per_formula_unit": 0.66, "dimensions_of_bonding": 2, "is_polar": false, "nearest_neighbours_Å": {"Cu–Se": 2.41, "Nb–Se": 2.43}, "neighbours": {"Cu": "4 Se at 2.41 Å and 2 Nb at 2.85 Å [CuSe₄ tetrahedron, angles 106 to 114°]", "Nb": "4 Se at 2.43 Å and 4 Cu at 2.85 Å [NbSe₄ tetrahedron, angles 107 to 114°]", "Se": "2 Cu at 2.41 Å and 1 Nb at 2.43 Å"}, "lowest_mixture_of_other_formulas": [{"formula": "Cu3NbSe4", "space_group": "P-43m", "share_of_atoms": 0.762, "formation_energy_eV_per_atom": -0.578, "structure_is_from": "the Materials Project"}, {"formula": "Nb2Se9", "space_group": "P-1", "share_of_atoms": 0.175, "formation_energy_eV_per_atom": -0.589, "structure_is_from": "the Materials Project"}, {"formula": "NbSe3", "space_group": "P2_1/m", "share_of_atoms": 0.064, "formation_energy_eV_per_atom": -0.801, "structure_is_from": "the Materials Project"}], "energy_above_that_mixture_meV_per_atom": 99}, "structure": {"cell": {"a": 5.704, "c": 5.141}, "sites": [["Cu", "2e", 0.5, 0, 0], ["Nb", "1a", 0, 0, 0], ["Se", "4n", 0.253, 0.253, 0.2557]], "relaxed_in": "r²SCAN+rVV10", "before_relaxation": {"source": "a calculated one from the Alexandria database", "space_group": "P-42m", "cell": {"a": 5.771, "c": 5.64}, "sites": [["Cu", "2e", 0.5, 0, 0], ["Nb", "1a", 0, 0, 0], ["Se", "4n", 0.2504, 0.2504, 0.238]]}}, "notes_on_the_results": {"notes": ["Through its 4 Se, Cu shares edges with 2 Nb, and corners with 4 Cu (Cu–Se–Cu 114°). Through its 4 Se, Nb shares edges with 4 Cu.", "The strongest bonds, judged by their lengths, form layers, and the shortest contact between those is Se–Se at 3.77 Å.", "The magnetic order is undecided, since a rougher run with opposed spins, which are slight within the atomic spheres, ended near or below parallel spins and wasn't followed up. DFT often gives a metal weak moments that the real one lacks, so this one's may not be real."]}, "run_times": {"relaxation_and_ground_state": ["The learned potential PET-MAD, first guess at the structure, which DFT may not use (7 atoms): 11 s on 4 vCPUs (AMD EPYC).", "r²SCAN+rVV10 single point, 7 runs (7 atoms): from 10 s to 24 s (both of those: 180 k-points, spin-polarised, light settings) on 4 vCPUs (AMD EPYC), summing to 1.8 min.", "r²SCAN+rVV10 single point, 4 runs (14 atoms, spin-polarised, light settings): from 13 s (100 k-points) to 37 s (90 k-points) on 16 vCPUs (AMD EPYC), summing to 88 s.", "r²SCAN+rVV10 relaxation, 4 runs (7 atoms): from 12 s (504 k-points, 6 steps) to 24 s (504 k-points, spin-polarised, 5 steps) on 16 vCPUs (AMD EPYC), summing to 79 s.", "r²SCAN+rVV10 single point with band energies, 2 runs (7 atoms, 504 k-points, spin-polarised): 13 s (bands at 23 k-points) and 21 s (bands at 138 k-points) on 16 vCPUs (AMD EPYC).", "Together these used 61 vCPU-minutes."]}}